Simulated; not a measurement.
{"material": "amorphous La₅₉Lu₃₁Hf₁₀ oxide", "family": "amorphous high-κ oxides", "design": {"base": "La", "second": "Lu", "second_percent": 31, "third": "Hf", "third_percent": 10, "fourth": null, "fourth_percent": 0, "nitrogen": 0}, "nominal_atomic_percent": {"Hf": 3.92, "La": 23.14, "Lu": 12.16, "O": 60.78}, "method": "One cell of this glass, which learned potentials quenched from the melt and DFT then relaxed. One cell's values scatter about the glass's. Springs kept the hot anions from pairing. So fast a quench leaves more disorder than a real glass has, and the composition may really crystallise or unmix. VASP then calculated the cells in r²SCAN+rVV10 at one k-point, without spin. A cell counts as relaxed if no force is over 0.15 eV/Å. A learned potential proposes how the ions follow a strain or a field, and directions in which it slides are pinned. That can leave one cell's modulus a fifth too high. The moduli are Voigt's averages, an upper bound. Neighbours are counted within 1.32 times the cation's usual distance to its three nearest anions, and their means are over the cations. The mean bond length averages each kind of bond's median. The formation energy is from the elements' crystals and molecules, whose runs had their own cutoff and k-meshes, with no correction. The electrons' responses are plain r²SCAN's. The spectrum is of independent electrons on a finer mesh, with the empty bands raised by HSE06's shift. Tauc's line is fitted where α is 30,000 to 200,000 per cm, and no gap is given where it ends well below the cells' lowest transitions. The index is at 633 nm, from ε∞ in a finite field, with that spectrum's dispersion.", "check_against_measurements": {"summary": "Against measurements on dense films and bulk glasses of oxides and oxynitrides, this method's mean error, and its root-mean-square error in a change, were: density 1% low and 5% (45 cases); Young's modulus 18% low and 21% (29 cases); index 1% high and 3% (34 cases); dielectric constant κ 3% low and 37% (76 cases); Tauc gap 13% low and 23% (31 cases, and 1 with no value). Over amorphous materials of all sorts, they were 1% high and 2% for 50 bond lengths, and 1% high and 13% for 53 coordination numbers. No formation energy or thermal conductivity was compared.", "properties": {"density": {"bar": "met", "least_change_taken_as_resolved": "12%"}, "Young's modulus": {"bar": "missed, with an error in a change of 21% (23% among films), against a bar of 11% and 64% for predicting no change", "least_change_taken_as_resolved": "26%"}, "refractive index": {"bar": "missed, with an error in a change of 4.1% among films, against a bar of 3.5% and 19% for predicting no change", "least_change_taken_as_resolved": "7%"}, "dielectric constant κ": {"bar": "missed, with an error in a change of 37% (45% among films), against a bar of 15% and 90% for predicting no change", "least_change_taken_as_resolved": "57%"}, "Tauc gap": {"bar": "missed, with an error in a change of 23%, against a bar of 9% and 39% for predicting no change", "least_change_taken_as_resolved": "26%"}, "mean bond length": {"bar": "missed, with an error in a change of 2.7% among films, against a bar of 2% and 22% for predicting no change", "least_change_taken_as_resolved": "4%"}, "mean coordination number": {"bar": "missed, with an error in a change of 13% (15% among films), against a bar of 10% and 69% for predicting no change", "least_change_taken_as_resolved": "17%"}}}, "known_limit": "In the comparison with measurements, five of nine films with much La or Zr had a calculated κ of 1.6 to 1.8 times the measured one, though two of LaLuO₃ had a third too little. So a rise in κ that comes from adding either may not be real.", "atoms_in_the_cell": {"Hf": 4, "La": 23, "Lu": 13, "O": 62}, "density_g_per_cm3": 7.331, "youngs_modulus_gpa": 85.178, "mean_coordination": 5.975, "mean_bond_length_angstrom": 2.34, "formation_energy_ev_per_atom": -3.683, "bulk_modulus_gpa": 69.62, "shear_modulus_gpa": 32.86, "failures": [], "structure_from_the_learned_potential": {"cubic_cell_side_angstrom": 11.817, "positions_angstrom": {"Hf": [[3.963, 10.245, 5.724], [6.142, 4.731, 3.812], [0.396, 8.401, 5.433], [4.588, 3.134, 9.686]], "La": [[1.931, 10.959, 2.929], [10.007, 5.697, 10.799], [2.769, 4.012, 3.501], [8.984, 10.64, 5.608], [4.095, 2.3, 6.381], [3.691, 9.163, 0.137], [1.807, 5.075, 10.56], [7.061, 0.798, 7.961], [6.443, 8.831, 3.252], [7.095, 2.563, 0.191], [0.535, 5.022, 6.404], [6.414, 8.991, 8.164], [10.919, 2.455, 0.114], [3.379, 1.877, 0.876], [10.321, 8.763, 2.63], [3.979, 5.971, 6.68], [8.787, 0.227, 2.224], [5.287, 5.905, 11.808], [1.006, 11.269, 7.1], [7.169, 5.044, 8.161], [7.562, 8.921, 11.464], [11.486, 2.179, 4.181], [2.112, 8.054, 8.883]], "Lu": [[8.312, 2.932, 5.401], [1.114, 1.981, 9.265], [9.447, 11.412, 9.953], [5.903, 0.848, 3.914], [1.109, 11.463, 11.297], [0.149, 5.864, 2.264], [2.915, 7.465, 3.68], [10.208, 8.019, 8.2], [3.989, 11.268, 8.736], [8.338, 5.388, 1.857], [11.53, 8.702, 11.32], [8.809, 6.557, 4.886], [10.264, 2.395, 7.852]], "O": [[6.232, 4.245, 10.284], [0.236, 9.037, 7.446], [2.844, 11.454, 0.767], [2.012, 11.812, 9.26], [7.942, 6.621, 0.02], [3.239, 6.946, 10.916], [4.834, 9.708, 9.962], [0.438, 4.38, 3.903], [1.904, 7.012, 5.636], [10.88, 7.269, 0.836], [8.596, 9.046, 7.272], [5.064, 1.744, 11.121], [7.281, 10.993, 3.957], [4.193, 11.44, 4.08], [10.763, 7.023, 6.079], [3.108, 0.223, 6.675], [2.048, 5.87, 8.158], [2.311, 5.941, 2.302], [8.386, 9.715, 1.532], [4.984, 4.016, 7.752], [6.163, 4.59, 1.695], [7.129, 6.525, 3.36], [1.483, 1.882, 11.467], [9.896, 6.241, 3.122], [0.109, 4.688, 0.413], [11.074, 10.048, 4.727], [10.744, 1.538, 2.175], [5.742, 8.256, 0.927], [9.872, 9.298, 10.171], [1.591, 9.444, 10.715], [4.891, 1.433, 8.514], [8.845, 0.926, 11.637], [3.731, 4.078, 11.446], [9.043, 3.966, 0.365], [10.353, 3.551, 6.024], [5.59, 10.803, 6.988], [3.162, 9.12, 2.419], [9.46, 0.337, 7.906], [2.0, 1.688, 3.024], [7.427, 10.759, 9.561], [6.729, 1.231, 2.017], [11.744, 10.32, 1.036], [9.045, 6.336, 8.773], [6.572, 1.604, 5.808], [2.598, 4.033, 5.818], [4.393, 5.752, 4.24], [2.683, 3.285, 9.09], [11.268, 3.483, 9.45], [8.028, 3.832, 3.477], [8.598, 8.578, 4.34], [3.238, 9.566, 7.57], [4.983, 2.986, 4.02], [8.183, 2.901, 7.728], [7.207, 5.018, 5.678], [5.626, 6.853, 8.068], [1.963, 9.88, 5.155], [4.684, 8.535, 4.957], [0.402, 1.691, 7.198], [9.389, 1.141, 4.649], [11.316, 0.611, 10.185], [0.57, 7.845, 3.452], [11.739, 7.146, 9.802]]}}, "structure_relaxed_by_dft": {"cubic_cell_side_angstrom": 11.757, "positions_angstrom": {"Hf": [[4.019, 10.177, 5.763], [6.098, 4.725, 3.725], [0.413, 8.374, 5.407], [4.583, 3.101, 9.603]], "La": [[1.964, 10.944, 3.04], [9.967, 5.616, 10.679], [2.721, 3.998, 3.474], [8.86, 10.582, 5.596], [4.014, 2.244, 6.327], [3.607, 9.067, 0.224], [1.811, 5.039, 10.55], [7.03, 0.805, 7.851], [6.351, 8.821, 3.204], [7.059, 2.576, 0.18], [0.518, 4.999, 6.416], [6.261, 8.931, 8.101], [10.863, 2.456, 0.142], [3.448, 1.851, 0.881], [10.253, 8.765, 2.613], [3.983, 5.925, 6.664], [8.716, 0.219, 2.182], [5.333, 5.911, 11.616], [0.937, 11.226, 7.069], [7.148, 5.004, 8.086], [7.398, 8.941, 11.346], [11.423, 2.146, 4.192], [2.128, 8.014, 8.843]], "Lu": [[8.271, 2.968, 5.345], [1.137, 1.972, 9.239], [9.391, 11.343, 9.886], [5.845, 0.883, 3.864], [1.061, 11.409, 11.308], [0.123, 5.859, 2.273], [2.937, 7.42, 3.687], [10.139, 7.928, 8.107], [4.0, 11.23, 8.849], [8.318, 5.475, 1.809], [11.402, 8.623, 11.235], [8.719, 6.614, 4.921], [10.227, 2.371, 7.835]], "O": [[6.276, 4.127, 10.161], [0.254, 8.994, 7.436], [2.8, 11.393, 0.836], [1.998, 11.708, 9.264], [7.835, 6.606, 11.641], [3.223, 6.913, 10.836], [4.916, 9.683, 10.132], [0.403, 4.357, 3.872], [1.901, 6.978, 5.623], [10.7, 7.196, 0.826], [8.437, 8.782, 7.142], [4.992, 1.64, 11.003], [7.223, 10.974, 3.904], [4.138, 11.44, 4.151], [10.726, 7.008, 6.03], [3.119, 0.106, 6.775], [2.047, 5.841, 8.139], [2.292, 5.945, 2.251], [8.294, 9.691, 1.472], [4.956, 3.96, 7.668], [6.158, 4.637, 1.624], [7.071, 6.544, 3.336], [1.504, 1.91, 11.451], [9.845, 6.278, 3.17], [0.103, 4.663, 0.428], [11.052, 10.067, 4.767], [10.691, 1.482, 2.168], [5.673, 8.163, 0.936], [9.758, 9.215, 10.04], [1.554, 9.385, 10.685], [4.875, 1.408, 8.433], [8.781, 0.953, 11.55], [3.788, 4.036, 11.376], [9.0, 3.957, 0.377], [10.305, 3.556, 6.015], [5.76, 10.779, 6.79], [3.32, 9.134, 2.529], [9.477, 0.283, 7.815], [1.933, 1.622, 3.18], [7.368, 10.752, 9.414], [6.604, 1.184, 1.919], [11.551, 10.258, 0.994], [9.115, 6.139, 8.607], [6.477, 1.723, 5.731], [2.573, 4.02, 5.787], [4.354, 5.717, 4.206], [2.686, 3.294, 9.024], [11.251, 3.502, 9.409], [7.98, 3.834, 3.401], [8.55, 8.616, 4.269], [3.614, 9.37, 7.652], [4.9, 2.981, 3.845], [8.157, 2.874, 7.698], [7.133, 5.027, 5.623], [5.569, 6.761, 8.223], [2.004, 9.806, 5.245], [4.724, 8.444, 5.012], [0.449, 1.714, 7.125], [9.292, 1.136, 4.645], [11.247, 0.652, 10.113], [0.599, 7.884, 3.413], [11.686, 7.063, 9.745]]}}, "run_times": ["melt and quench on the learned potential PET-MAD-S 1.6 (with VASP's single points, to correct its pressure), 6 runs (97 to 102 atoms): 6,726 to 17,999 s each on 4 vCPUs (AMD EPYC, Intel Xeon).", "r²SCAN+rVV10 relaxation in VASP, 6 runs (97 to 102 atoms): 2,692 to 8,545 s each on 16 vCPUs (AMD EPYC, Intel Xeon).", "r²SCAN response to a field in VASP, 3 runs (102 atoms): 5,298 to 7,174 s each on 16 vCPUs (AMD EPYC, Intel Xeon).", "r²SCAN response to a field in VASP (again, by damped steps, as the Born charges had missed their sum rule) (102 atoms): 8,637 s on 16 vCPUs (AMD EPYC).", "r²SCAN+rVV10 force constants in VASP, 3 runs (102 atoms): 1,873 to 5,562 s each on 16 vCPUs (AMD EPYC, Intel Xeon).", "r²SCAN+rVV10 elastic constants in VASP, 5 runs (102 atoms): 3,642 to 8,451 s each on 16 vCPUs (AMD EPYC, Intel Xeon).", "HSE06 levels in VASP, 3 runs (102 atoms): 869 to 1,122 s each on 16 vCPUs (AMD EPYC, Intel Xeon).", "r²SCAN optical spectrum in VASP, 3 runs (102 atoms): 2,520 to 3,374 s each on 16 vCPUs (AMD EPYC, Intel Xeon)."]}